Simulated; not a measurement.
{"step": "Si2H6* → SiH3SiH2* + H*", "covered_by": "SiCl*, 6 in the cell, or 5.4 a nm²", "face": "CoSi₂(111)", "about": "Part of a network of reactions for the thermal atomic layer deposition of CoSi2 on itself. The slab was cut from the crystal at rev-vdW-DF2's lattice (a = 5.349 Å), and is 10.7 Å thick, with its lowest 50% of atoms held and Si outermost. In rev-vdW-DF2 it had the lowest surface energy of 18 endings of 9 low-index faces that aren't polar, each in its smallest cell, at chemical potentials midway between those of the film's equilibria with its two neighbouring solids. In rev-vdW-DF2's tests of this slab with Cl, CO and an adatom, a finer k-mesh than the energies' moved an energy of adsorption by up to 0.02 eV (1.6%), a wider cell (where the site was the same) by 0.01 eV (1.2%), and more held layers by 0.09 eV (7.5%), where the percentages are of those energies' mean size.", "method": "Plane-wave PAW DFT in our DFT code. rev-vdW-DF2 made the structures and vibrations, from starts that learned potentials proposed, and r²SCAN+rVV10, optB88-vdW and RPBE are single points on those structures. optB88-vdW is close kin to rev-vdW-DF2, so their agreement shows little. RPBE has no dispersion, so it binds large fragments too weakly, to the slab and to each other. A star marks what is adsorbed. Energies are electronic, with no zero-point energy unless they say so. PET-MAD ran with D3 dispersion. The slab is Co36Si72, with its lowest 54 atoms held, in a cell of 1.12 nm² by 30 Å, with a dipole correction. Its k-mesh is 2×2 shifted for structures and 3×3 shifted for energies, which are extrapolated from a Gaussian smearing of 0.2 eV. Each energy had a search for lower electronic states. rev-vdW-DF2's also tested for a magnet, and the other methods have spin only where it found one. In a bond or a structure the slab's atoms are marked (s) and the layer's (l), and z is from the slab's highest atom under the layer alone. Atoms count as bonded within 1.22 times the sum of their covalent radii plus 0.1 Å, and hollows of different stacking aren't told apart. Wavenumbers are with the slab held still, so by the reduced mass the stretch of a bond to one of its atoms is too low, by up to about half where that atom is much the lighter. The layer is held still too, so the stretch of a heavy atom's bond to one of its light atoms can be several times too low. The layer's copies are spectators, and whatever the equation names is added to them. Every structure has that same count, which stay whole on the slab but are arranged anew, and its energy is taken against the layer alone, as its own search arranged it, which needn't be the lowest way. What is added can squeeze the spectators into the rest of a small cell, which can cost more than on a wide face at this coverage. Only a metal atom that is added, bare or in a complex, may bond to spectators, and not if one of its ligands is their like. Any other bond to one counts as another species, and so as another step. Whether such a layer would form, or last at a process's temperature, isn't tested here. Each reactant and product is at its lowest found, in a cell of its own with the whole layer. But Si2H6* was sought by landing the free molecule, so a lower form may lie behind a barrier. A path may pass through such a form, and the values still count from the given one.", "the_layer_alone_in_rev-vdW-DF2": {"copies_by_their_bonds": {"Si to 1 Co and 2 Si": 6}, "contacts_of_bonding_length_between_copies": {"Si–Si": 6}}, "search": "The learned potential PET-MAD began 18 scans and 40 guesses with the bonds half made, tried tops in 160 further arrangements of the spectators, and refined the lowest. DFT tried 3 of its lowest paths, and a lower one may exist. Moves between sites, of the spectators too, are taken to be faster than the step.", "known_errors": ["Against 15 barriers of small molecules on Ru, Rh, Ir and NiAl, derived from measurements (three are those of functionals that match molecular beams, one of them RPBE), the mean absolute error was 0.41 eV (46% of the mean size) in rev-vdW-DF2, 0.50 (55%) in r²SCAN+rVV10, 0.35 (39%) in optB88-vdW and 0.16 (18%) in RPBE. On average rev-vdW-DF2 put the 7 from the gas 0.56 eV (77%) too low, the 5 splittings on the surface 0.29 eV (31%) too low and the 3 recombinations 0.28 eV (22%) too high. In rev-vdW-DF2, 29 differences between them of over 0.2 eV (0.87 on average) were 58% off, and 86% had the right sign. So rev-vdW-DF2 missed our pass mark (0.2 eV and 25%, with differences under 50% off and 85% right in sign). RPBE met it. Trends between faces are barely tested. No measured case had a halogen, a precursor or a large ligand, or was on Mo or a silicide.", "That check is of clean faces. Among spectators only two values were checked, water's binding among O on Ru and CO's barrier to burning among O on Rh (with 0.44 of a layer, against the measured 0.5), and the mean absolute error was 0.18 eV (20% of the mean size) in rev-vdW-DF2, 0.33 (37%) in r²SCAN+rVV10, 0.18 (21%) in optB88-vdW and 0.27 (30%) in RPBE. These are too few for a pass.", "A lower arrangement may exist. A fragment that is no step's reactant has seldom had such a start.", "Of 161 random states and tops on covered faces, a search twice as long from another seed found one lower by over 0.1 eV for 29 (18%), by 1.12 eV at most, and only a higher one for 25. It found one for 1 of the 2 that had none.", "In 14 random cases with no spin in the narrower cells, VASP's r²SCAN+rVV10 gave the saddles' heights over their two ends within 0.008 eV of this program's on average (1.0% of their mean size), and 0.04 eV at worst."], "outcome": "The top is a saddle that was converged on DFT's forces, with a negative curvature along its mode. DFT relaxations from its two sides gave the structures before and after it. Those could stop at 0.05 eV/Å, so either may be a shelf and no true minimum.", "top_above_the_reactants_eV": {"covered": {"rev-vdW-DF2": 0.67, "r²SCAN+rVV10": 0.6, "optB88-vdW": 0.79, "RPBE": 0.96, "range": "0.36 eV, 48% of their mean size (0.19 eV without RPBE)"}}, "top_above_the_free_molecule_eV": {"covered": {"rev-vdW-DF2": 0.19, "r²SCAN+rVV10": 0.14, "optB88-vdW": 0.16, "RPBE": 1.23, "range": "1.09 eV, 253% of their mean size (0.05 eV without RPBE)", "signs": "agree"}}, "top_above_the_products_eV": {"covered": {"rev-vdW-DF2": 1.32, "r²SCAN+rVV10": 1.6, "optB88-vdW": 1.21, "RPBE": 1.17, "range": "0.43 eV, 32% of their mean size (0.39 eV without RPBE)"}}, "reaction_energy_eV": {"covered": {"rev-vdW-DF2": -0.65, "r²SCAN+rVV10": -1.0, "optB88-vdW": -0.41, "RPBE": -0.21, "range": "0.79 eV, 139% of their mean size (0.59 eV without RPBE)", "signs": "agree"}, "clean": {"rev-vdW-DF2": -1.43, "r²SCAN+rVV10": -2.02, "optB88-vdW": -1.06, "RPBE": -1.11}}, "rates": {"about": "By transition-state theory, at kT/h over the highest in free energy of the top and the two sides, with no tunnelling, diffusion or count of equivalent paths. Where two fragments meet, a constant is per site, and is to be multiplied by both coverages. The adsorbate's atoms vibrate harmonically on a rigid slab, with imaginary modes and those under 50 cm⁻¹ raised to that, which understates the entropy of what is loosely bound. They leave out the layer's own vibrations and the entropy of its arrangements.", "°C": [200, 300, 400], "forward": {"rev-vdW-DF2_zero_point_change_to_the_top_eV": -0.07, "rev-vdW-DF2_prefactor_over_the_top_at_300_°C_per_s": "3.9e+11", "log10_rate_constant_per_s": {"rev-vdW-DF2": [5.2, 6.3, 7.1], "r²SCAN+rVV10": [5.9, 6.9, 7.6], "optB88-vdW": [3.9, 5.2, 6.2], "RPBE": [2.1, 3.8, 4.9], "range": [3.8, 3.1, 2.7], "range_without_RPBE": [2.0, 1.7, 1.4]}}, "backward": {"rev-vdW-DF2_zero_point_change_to_the_top_eV": -0.05, "rev-vdW-DF2_prefactor_over_the_top_at_300_°C_per_s": "1.1e+13", "log10_rate_constant_per_s": {"rev-vdW-DF2": [-0.6, 1.8, 3.5], "r²SCAN+rVV10": [-3.6, -0.6, 1.4], "optB88-vdW": [0.6, 2.8, 4.4], "RPBE": [1.0, 3.2, 4.7], "range": [4.6, 3.8, 3.3], "range_without_RPBE": [4.2, 3.4, 3.0]}}, "from_the_gas": {"about": "Of an ideal gas that is trapped at every collision, and then either leaves or takes this step, on 15 sites a nm². It assumes a free way to where the path begins, which may be a ready hole in the layer, so the real chance may be orders of magnitude lower.", "collisions_per_site_and_s_at_10_Pa": [10000.0, 9300.0, 8600.0], "log10_chance_per_collision_if_the_way_in_is_free": {"rev-vdW-DF2": [-5.4, -4.9, -4.6], "r²SCAN+rVV10": [-4.9, -4.5, -4.2], "optB88-vdW": [-5.1, -4.7, -4.4], "RPBE": [-16.5, -14.1, -12.4], "range": [11.6, 9.6, 8.2], "range_without_RPBE": [0.5, 0.4, 0.4]}}}, "in_rev-vdW-DF2": {"apart": {"Si2H6*": "it lies clear of the slab", "H*": "H to 1 Co and 1 Si", "SiH3SiH2*": "Si to 1 Co and 3 Si"}, "along_the_path": {"before": {"eV_against_the_top_on_the_structures_mesh": -0.67, "parting_Si5–H8_Å": 1.5, "bonded": "it lies clear of the slab"}, "top": {"eV_against_the_top_on_the_structures_mesh": 0.0, "parting_Si5–H8_Å": 1.77, "bonded": "Si to 1 Si; H to 1 Si"}, "after": {"eV_against_the_top_on_the_structures_mesh": -0.79, "parting_Si5–H8_Å": 2.75, "bonded": "Si to 1 Si; H to 1 Co"}}, "at_the_top": {"bonds_to_the_slab_Å": {"Si5–Si(s)": [2.72], "H8–Si(s)": [1.68]}, "own_bonds_Å": {"Si1–H2": 1.49, "Si1–H3": 1.49, "Si1–H4": 1.49, "Si1–Si5": 2.36, "Si5–H6": 1.5, "Si5–H7": 1.49, "Si5–H8": 1.77}, "bader_charge_e": -0.19, "bader_charges_e": {"Si1": 2.02, "H2": -0.64, "H3": -0.64, "H4": -0.64, "Si5": 1.56, "H6": -0.64, "H7": -0.62, "H8": -0.6}, "work_function_eV": {"the_layer_alone": 4.97, "with_it": 4.76}, "wavenumbers_cm-1": "744i 53 82 89 128 163 213 338 411 457 471 620 654 776 824 868 900 915 1359 2118 2142 2146 2165 2176", "to_the_nearest_spectators_Å": ["H2–Cl(l) 3.01", "H7–Cl(l) 3.38", "Si5–Cl(l) 3.44"], "structure_Å": "Si1 0.00 0.00 4.13; H2 0.80 -1.03 3.41; H3 -1.14 -0.67 4.83; H4 0.85 0.69 5.14; Si5 -0.90 1.48 2.53; H6 -2.28 1.02 2.17; H7 -0.91 2.92 2.92; H8 -0.10 0.65 1.18; Si(s) 0.04 1.83 -0.01; Cl(l) 1.96 -3.81 3.35; Cl(l) 0.23 6.08 3.34; Cl(l) 2.10 2.88 3.45"}}, "notes": ["On the clean face, the Si–H distance is already 2.05 Å in the minimum before the saddle, which is past what counts as a bond. ", "The two faces' tops are bound in unlike ways, so their difference includes a change of path.", "Where a top lies below the reactants or the products, the barrier is only the rise to the higher of those.", "In RPBE the reactant lies above the free molecule at this structure, so barriers and rates from that state mean little there."], "doubts": ["Some of these results are doubtful; see the notes after them."], "notes_on_the_results": {"doubts": ["In rev-vdW-DF2 1 of 4 starts of SiH3SiH2* didn't stay as they were. The lowest of those became SiH2SiH2* + H*, 0.05 eV above the given state, which may be short-lived.", "SiH3SiH2* on the clean face is 0.34 eV higher in rev-vdW-DF2 in the lowest pose found with no bond past the usual limit."]}, "run_times": ["a search for a fragment's layers with the learned potential PET-MAD (144 atoms): 2,757 s on 16 vCPUs (AMD EPYC).", "anneals by molecular dynamics, and relaxations with a learned potential, and not DFT (120 atoms): 123 s on one shared H100.", "relaxations with a learned potential, and not DFT (120 atoms): 1 s on one shared H100.", "rev-vdW-DF2 relaxation of a slab in our DFT code, 3 runs (120 atoms): 65 to 99 s each on 16 vCPUs (AMD EPYC, Intel Xeon).", "rev-vdW-DF2 single point on a slab in our DFT code, with a search for lower electronic states, 4 runs (120 to 128 atoms): 93 to 629 s each on 16 vCPUs (AMD EPYC, Intel Xeon).", "a search for a fragment's poses with the learned potential PET-MAD (116 atoms): 354 s on 16 vCPUs (AMD EPYC).", "a search for a step's saddles with the learned potential PET-MAD, 2 runs (116 to 128 atoms): 3,237 to 5,581 s each on 16 vCPUs (AMD EPYC).", "a search for a fragment's poses among spectators with the learned potential PET-MAD (128 atoms): 809 s on 16 vCPUs (Intel Xeon).", "rev-vdW-DF2 search for a saddle and its ends in our DFT code, with the learned potential PET-MAD choosing the steps (128 atoms): 2,336 s on 16 vCPUs (Intel Xeon).", "r²SCAN+rVV10 single point on a slab in our DFT code, with a search for lower electronic states, 2 runs (120 to 128 atoms): 187 to 225 s each on 16 vCPUs (AMD EPYC).", "optB88-vdW single point on a slab in our DFT code, with a search for lower electronic states, 2 runs (120 to 128 atoms): 47 to 79 s each on 16 vCPUs (AMD EPYC).", "RPBE single point on a slab in our DFT code, with a search for lower electronic states, 2 runs (120 to 128 atoms): 117 to 191 s each on 16 vCPUs (Intel Xeon).", "rev-vdW-DF2 force constants of an adsorbate by finite differences in our DFT code, 2 runs (128 atoms): 369 to 1,283 s each on 16 vCPUs (AMD EPYC, Intel Xeon)."]}